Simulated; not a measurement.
{"formula": "Pd5Pt2Au", "space_group": "C2/m", "property": "electric field gradients and quadrupole couplings", "method": {"name": "r²SCAN", "program": "our DFT code", "known_error": "These runs use our DFT code's usual PAW data, as the ground state did."}, "notes": ["The gradients are for atoms at rest. Vzz is the tensor's principal value of largest size. A coupling is the size of eQVzz/h, for the isotope's tabulated quadrupole moment Q (Stone, IAEA, INDC(NDS)-0833, 2021). A site's number counts its element's sites in the structure's order.", "Spin–orbit coupling is left out, which can move the gradients at and beside Pt and Au. In our tests it moved some heavy elements' by next to nothing, and Bi's in Bi₂Se₃ by over half.", "We haven't compared a gradient at Pt with measurement, so the known error doesn't cover it.", "The gradients are those of the magnetic state, whose order, uneven filling of the orbitals or slight distortion can give a site a gradient or an asymmetry that the structure's symmetry forbids. Where it makes a site's atoms differ, the largest is given. An NQR line leaves out the hyperfine field of that order, which would split it."], "caution": "Some of these results are doubtful; see the notes after them.", "structure": {"cell": {"a": 7.31, "b": 4.697, "c": 7.319, "beta": 100.08}, "sites": [["Pd", "2a", 0, 0, 0], ["Pd", "4i", 0.1245, 0, 0.3726], ["Pd", "4i", 0.3747, 0, 0.1231], ["Pt", "4i", 0.2488, 0, 0.7531], ["Au", "2d", 0, 0.5, 0.5]], "relaxed_in": "r²SCAN", "starting_structure": "a calculated one from the Alexandria database"}, "values": {"sites": {"Pd1": {"Vzz_1e21_V_per_m2": -0.92, "asymmetry": 0.22, "isotope": "105Pd", "quadrupole_coupling_size_MHz": 14.7, "highest_NQR_line_MHz": 4.37}, "Pd2": {"Vzz_1e21_V_per_m2": 1.14, "asymmetry": 0.69, "isotope": "105Pd", "quadrupole_coupling_size_MHz": 18.3, "highest_NQR_line_MHz": 5.08}, "Pd3": {"Vzz_1e21_V_per_m2": -1.34, "asymmetry": 0.67, "isotope": "105Pd", "quadrupole_coupling_size_MHz": 21.3, "highest_NQR_line_MHz": 5.96}, "Pt": {"Vzz_1e21_V_per_m2": -0.91, "asymmetry": 0.2}, "Au": {"Vzz_1e21_V_per_m2": -6.85, "asymmetry": 0.04, "Vzz_axis": "towards a neighbouring Pt", "isotope": "197Au", "quadrupole_coupling_size_MHz": 90.6, "highest_NQR_line_MHz": 45.3}}}, "ground_state": {"method": "r²SCAN", "program": "our DFT code", "energy_above_hull_meV_per_atom": 81, "magnetic_order": "ferromagnetic", "kind_of_order_is_decided_in_this_method": false}, "notes_on_the_results": {"notes": ["By Löwdin's projections in our DFT code, Au's d orbitals hold 9.67 electrons, and dxy + dx²−y² − (dxz + dyz)/2 − dz² is +0.03, with z along the axis of Vzz. These counts move charge from anions to cations, so they compare only between sites with like neighbours, and to about 0.03 electron. A positive imbalance makes Vzz more positive, but uneven p orbitals, which aren't counted, often outweigh it.", "The gradient at Pd1, Pd2, Pd3 and Pt is what is left of large parts that cancel. In our repeats of gradients over 0.3 × 10²¹ V/m² that passed our other checks, our DFT code's and VASP's sizes differed by over a quarter at 3 of 36 sites of Pd.", "The gradient at Au is less sure than the known error says. Those of linear gold(I) were 11 to 38% too small, and those of square-planar gold(III) up to 1.9 mm/s off, most of all where the measured one is near zero.", "At Pd1, Pd2, Pd3 and Pt, a coarser mesh of k-points may change the gradient by up to a quarter, or by 0.04 × 10²¹ V/m² where it is small.", "The remaining notes are on the crystal's structure and ground state.", "The magnetic order is undecided, since the lowest states are too close to rank with confidence. DFT often gives a metal weak moments that the real one lacks, so this one's may not be real.", "Spin–orbit coupling takes the ground state's largest spin moment from 0.28 to 0.07 μB."]}, "run_times": {"this_property": ["Our DFT code, r²SCAN single point with electric field gradients, 3 runs (8 atoms, 3,249 k-points, spin-polarised): 4.1 to 5.9 min each on 16 vCPUs (Intel Xeon), summing to 15 min.", "Our DFT code, r²SCAN search for the lowest filling of the orbitals with electric field gradients (8 atoms, 3,249 k-points, spin-polarised): 4.3 min on 16 vCPUs (Intel Xeon).", "Our DFT code, r²SCAN single point with electric field gradients on a coarser k-mesh as a check, 3 runs (8 atoms, 1,575 k-points, spin-polarised): 73 s to 3.8 min each on 16 vCPUs (Intel Xeon), summing to 7.1 min.", "Our DFT code, r²SCAN search for the lowest filling of the orbitals with electric field gradients on a coarser k-mesh as a check (8 atoms, 1,575 k-points, spin-polarised): 78 s on 16 vCPUs (Intel Xeon).", "Our DFT code, r²SCAN single point (8 atoms, 768 k-points, spin-polarised): 63 s on 16 vCPUs (AMD EPYC).", "Together these used 7.6 vCPU-hours."]}}